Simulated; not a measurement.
{"material": "amorphous Sn₆₅Zn₃₅ oxide", "nominal_atomic_percent": {"O": 62.26, "Sn": 24.53, "Zn": 13.21}, "how_its_cells_were_made": "The learned potential PET-MAD-S 1.6 cooled 6 melts of about 98 atoms (starting temperature 3200 to 4000 K) at 72 to 210 K/ps, with its pressure corrected to DFT's, to 45% of their starting temperature, and then to 300 K in a few ps. VASP, in r²SCAN+rVV10 without spin, then relaxed each glass's atoms and volume at 0 K. Springs kept the hot anions from pairing. So fast a quench leaves more disorder than a real glass has, and the composition may really crystallise or unmix.", "cells": 6, "density": {"method": "The volume that VASP's r²SCAN+rVV10 gave after the learned potential's quench.", "known_error": "It was 4% from the measured density (root mean square) in 45 oxide glasses and dense films.", "g_per_cm3": 6.38}, "thermal_conductivity": {"method": "Calculated by the harmonic theory of Allen and Feldman, in r²SCAN+rVV10 without spin, by our plane-wave PAW DFT code. That relaxed each cell's atoms again at its volume, to 0.003 eV/Å, and found its force constants by perturbation theory, at 500 eV and Γ. They were interpolated to 4×4×4 wavevectors, with the long-ranged forces of the Born charges. A mode's diffusivity sums its couplings to the others by the heat flux, and we gave that sum's delta function a Gaussian's standard deviation of 1 to 1.1 meV, which is four spacings of the lower half of the modes. The modes have Bose–Einstein statistics, and the structure is frozen at every temperature. Anharmonicity, the long free paths of sound waves, any electrons' heat and a film's interfaces are left out.", "known_error": "It usually reads low, and it failed its check on films. For about 55 bulk oxide glasses at room temperature, it gave a median 0.8 of the measured value, and 0.65 to 1.1 for eight in ten. About a quarter of those were measured as diffusivities, which we multiplied by our own heat capacities. For 19 oxide and nitride films the median was 0.8 too, but that range was 0.5 to 1.6, and it predicted the changes between one laboratory's films no better than assuming none. In–Zn and In–Ga–Zn oxides read 0.45 to 0.75, and no oxide of Hf or Zr could be checked. Other temperatures are nearly unchecked, and the cold values can be much lower still, as Si₃N₄'s was at 100 K.", "numerical_tests": "In tests on three to fourteen oxide cells each, other k-points, a higher cutoff or HSE06 moved the value at 300 K by under 2%. Twice the atoms moved Al₂O₃'s by 2%, and SiO₂'s by −1 ± 8%. VASP's force constants, with our own sum, agreed within 3% in two cells.", "cautions": ["Some of these results are doubtful; see the notes after them."], "at_300_k_w_per_m_k": 0.818, "its_standard_error_over_the_cells": 0.01, "by_cell_at_300_k_w_per_m_k": {"1": 0.838, "2": 0.848, "3": 0.827, "4": 0.838, "5": 0.781, "6": 0.775}, "thermal_diffusivity_at_300_k_mm2_per_s": 0.319, "by_temperature_w_per_m_k": {"100 K": 0.447, "150 K": 0.594, "200 K": 0.696, "250 K": 0.767, "300 K": 0.818, "400 K": 0.879, "500 K": 0.913, "600 K": 0.933}, "notes_on_the_results": {"cautions": ["In cell 3, some interpolated modes away from Γ are imaginary, and are left out."]}}, "minimum_thermal_conductivity": {"method": "Cahill and Pohl's formula, for comparison, with the speeds of sound from Voigt's averages of VASP's r²SCAN+rVV10 elastic constants. For those a learned potential proposed how the ions follow a strain.", "known_error": "For about 75 oxides and nitrides, the value at 300 K was a median 1.0 times the measured one, and 0.7 to 1.6 for eight in ten. Such cells' Young's moduli average about a fifth under the measured ones, so the speeds are probably a tenth low.", "longitudinal_and_transverse_speeds_km_per_s": [5.28, 2.64], "at_300_k_w_per_m_k": 0.97, "at_high_temperature_w_per_m_k": 1.1}, "thermodynamics": {"method": "Our harmonic sums over the same r²SCAN+rVV10 modes of our DFT code, at constant volume.", "known_error": "They weren't checked against measurements. They leave out anharmonicity, expansion, the glass transition and the configurational entropy.", "heat_capacity_j_per_g_k": {"100 K": 0.174, "150 K": 0.256, "200 K": 0.319, "250 K": 0.367, "300 K": 0.401, "400 K": 0.445, "500 K": 0.47, "600 K": 0.484}, "vibrational_entropy_at_300_k_j_per_k_and_mole_of_atoms": 20.7, "zero_point_energy_mev_per_atom": 65.7}, "vibrations": {"method": "Our sums over the same harmonic r²SCAN+rVV10 modes and Allen–Feldman diffusivities of our DFT code, with the cells pooled. A participation ratio is 1 where all atoms share a mode's energy equally.", "known_error": "They weren't checked against measurements. In four cells of various glasses, VASP's wavenumbers agreed within about 5 cm⁻¹ (root mean square). So small a cell describes the lowest band poorly, and overstates a localised mode's participation ratio.", "columns": ["per cent of the modes", "their mean diffusivity in mm²/s", "per cent of the conductivity at 300 K", "their mean participation ratio at Γ", "per cent of the infrared intensity at Γ, by the Born charges of every cell"], "by_wavenumber_per_cm": {"0 to 50": [1.6, 0.915, 5.9, 0.16, 0.2], "50 to 100": [8.0, 0.482, 15.6, 0.26, 1.1], "100 to 150": [11.1, 0.411, 18.0, 0.31, 2.0], "150 to 200": [9.9, 0.386, 14.7, 0.38, 4.5], "200 to 250": [9.3, 0.321, 11.1, 0.39, 6.8], "250 to 300": [8.1, 0.246, 7.1, 0.39, 7.2], "300 to 350": [6.0, 0.203, 4.1, 0.31, 9.2], "350 to 400": [5.4, 0.188, 3.2, 0.25, 10.2], "400 to 450": [5.9, 0.226, 3.9, 0.25, 11.7], "450 to 500": [6.4, 0.26, 4.4, 0.27, 13.4], "500 to 550": [6.3, 0.255, 4.0, 0.26, 10.6], "550 to 600": [5.7, 0.246, 3.2, 0.25, 8.6], "600 to 650": [5.3, 0.222, 2.4, 0.22, 6.3], "650 to 700": [5.1, 0.175, 1.6, 0.16, 3.9], "700 to 750": [3.9, 0.117, 0.7, 0.12, 2.7], "750 to 800": [1.5, 0.037, 0.1, 0.05, 1.1], "800 to 850": [0.4, 0.009, 0.0, 0.03, 0.3]}}, "dielectric_response": {"method": "Perturbation theory in r²SCAN+rVV10 by our DFT code, on a shifted 2×2×2 mesh, with the ions' part from the harmonic modes at Γ. One soft mode can dominate that part in a cell, so these are medians over every cell.", "known_error": "These weren't themselves checked against measurements. In 356 oxide cells both constants were a median 2% above those of a method in VASP, whose static constant erred by about 25% against measured oxides. That one was 1.6 to 1.8 times too high for five of nine films with much La or Zr, and only 0.4 to 0.6 of the four highest measured constants, those of Nb₂O₅, SrTa₂O₆, LaLuO₃ and a bismuth borate.", "electronic_dielectric_constant": 4.29, "static_dielectric_constant": 15.2, "mean_born_charges_e": {"O": -2.07, "Sn": 4.05, "Zn": 2.25}}, "notes_on_the_results": {"remarks": ["1 of the 6 melts showed Bragg peaks at first, and ended amorphous only when cooled again, faster."]}, "run_times": ["r²SCAN+rVV10 relaxation, perturbation theory with a field and Allen–Feldman sums in our DFT code, 6 runs (98 to 101 atoms): 506 to 672 s each on 16 vCPUs (AMD EPYC)."]}